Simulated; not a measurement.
{"formula": "Li4Ca3Mn2N6", "space_group": "C2/m", "property": "magnetocrystalline anisotropy and orbital moments", "method": {"name": "r²SCAN with spin–orbit coupling, in the projected form, by second variation", "program": "dft", "known_error": "Our tests hardly cover such a crystal, and so don't give its error. r²SCAN has no unique form for spins that can tilt. On 60 random magnets with small cells, in the DFT code but with older PAW data and coarser k-meshes, the spin–orbit part in its multicollinear form, which we trust less, differed from the projected form's by a median of 21%, and had the other sign for 6. In the projected form, second variation came within 10% of self-consistent runs for 56 of the 58 of those that had both."}, "notes": ["These values belong to the calculated collinear order, which may well not be the real one, and another order would have others.", "The anisotropy is for 0 K, and includes the dipolar energy. We haven't tested the orbital moments against measurements.", "An element's sites are numbered as they come in the structure.", "The remaining notes are on the crystal's structure and ground state.", "r²SCAN can choose the wrong magnetic order, or give one to a crystal that really has none."], "caution": "Some of these results are doubtful; see the notes after them.", "values": {"anisotropy_constant_MJ_per_m3": 0.064, "anisotropy_energy_meV_per_magnetic_atom": 0.034, "easy_axis": "[−0.89 −0.04 1]", "hard_axis": "[1 −0.02 0.85]", "direction_is_clear_of_the_known_error": false, "orbital_moments_μB": {"spins along [−0.89 −0.04 1]": {"Mn": -0.018, "N1": -0.003, "N2": 0.002}, "spins along [−0.02 1 0.09]": {"Mn": 0.001, "N1": -0.001, "N2": -0.001}}}, "structure": {"cell": {"a": 5.855, "b": 9.729, "c": 5.982, "beta": 90.3}, "sites": [["Li", "8j", 0.1369, 0.3295, 0.872], ["Ca", "2a", 0, 0, 0], ["Ca", "4h", 0, 0.1782, 0.5], ["Mn", "4i", 0.3835, 0, 0.6626], ["N", "4i", 0.2884, 0, 0.3567], ["N", "8j", 0.2155, 0.3473, 0.2082]], "relaxed_in": "r²SCAN", "starting_structure": "a calculated one from the Open Quantum Materials Database"}, "ground_state": {"method": "r²SCAN", "program": "dft", "energy_above_hull_meV_per_atom": 35, "magnetic_order": "antiferromagnetic"}, "notes_on_the_results": {"notes": ["In the calculated order, spins are parallel out to 2.38 Å, and opposed in all of the Mn–Mn pairs at 4.25 Å and in all at 4.88 Å. The real crystal's pattern can be another.", "These values may be far off, even in sign, since it is an insulator whose Mn has 2 of one spin's d orbitals, and none of the other's, over 80% full.", "Spin–orbit coupling is added to the collinear state by second variation. In r²SCAN the spin moments within atomic spheres are Mn ±1.50, N1 ±0.04, N2 ±0.03 μB. Without spin–orbit coupling, and on a rough k-mesh, the gap is about 0.4 eV.", "The easiest direction comes out as [−0.89 −0.04 1]. Spins along [−0.02 1 0.09] cost 0.0338 meV per magnetic atom more, and along [1 −0.02 0.85], the hardest, 0.2155. The barrier between the first two is K = 0.064 MJ/m³, to within about 0.001 from the k-points and their smearing. K is less than semilocal functionals usually miss by in an insulator, so which direction is easier isn't settled. The order has less symmetry than the crystal, and this is for the domain whose spins are reversed by the shortest step along [1 −1 0] and kept by that along [110].", "In meV per magnetic atom, the energy along [−0.02 1 0.09] less that along [−0.89 −0.04 1] is made of +0.0219 from spin–orbit coupling in second variation and +0.0119 from the dipolar fields between the atoms (without a sample's shape). Half the change in each element's spin–orbit energy is Li +0.0000, Ca +0.0009, Mn +0.0271, N −0.0068. That splits what two elements cause together equally between them, and would add up to the first part if second order were exact.", "Orbital moments are means over a site's atoms, projected on orthogonalised (Löwdin) atomic orbitals, in second variation, and positive where parallel to the atom's spin.", "The dipolar part is summed over the spin density of the run without spin–orbit coupling. It leaves out each atom's field on itself, taking an atom to be all the points that lie nearest to it. With touching spheres as the atoms, it would be +0.0130 meV per magnetic atom, in place of +0.0119.", "In its projected form, r²SCAN sees the spin density only along the direction that is being tested, so a tilt of the spins away from that direction has no exchange field.", "The finest k-mesh has 480 points, with a smearing of 0.05 eV. The directions are compared by their free energies at that smearing. The PAW data and the cutoff, of 561 eV, are the defaults of the DFT code.", "The remaining notes are on the crystal's structure and ground state.", "Without a U, the gap in r²SCAN of a compound with moments on an open d shell can be several times too narrow."]}, "run_times": {"this_property": ["r²SCAN single point (30 atoms, 60 k-points, spin-polarised): 37 s on 8 vCPUs (Intel Xeon).", "NumPy and SciPy, dipolar sum over the spin density: 18 s on 8 vCPUs (Intel Xeon).", "r²SCAN single point with force-theorem magnetic anisotropy, continued from the converged state (30 atoms, 60 k-points, 480-point k-mesh for the non-self-consistent bands, spin-polarised): 16 min on 8 vCPUs (Intel Xeon).", "Together these used 2.2 vCPU-hours."]}}